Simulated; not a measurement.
{"formula": "Cs3NaTc2O8", "space_group": "C2/m", "property": "effective masses", "method": {"name": "r²SCAN without spin–orbit coupling or phonons, as the bare bands' conductivity masses, averaged over each edge's carriers at 300 K", "program": "The DFT code and BoltzTraP2 26.3.1"}, "notes": ["A carrier's mass is the harmonic mean over directions.", "The distance to the next band is the least at one k-point, among the states within 0.1 eV of the edge.", "The moments are held in their order, which a real crystal may have lost at 300 K. Another order, even of nearly the same energy, can halve or double a heavy mass.", "Coordinates of k are in the reciprocal axes of the conventional cell.", "The remaining notes are on the crystal's structure and ground state.", "r²SCAN can choose the wrong magnetic order, or give one to a crystal that really has none."], "caution": "Some of these results are doubtful; see the notes after them.", "values": {"electron_mass_mₑ": 14, "electron_masses_by_direction_mₑ": {"along b": 7.4, "at 2° from c": 19, "at 2° from the normal to the bc plane": 39}, "electron_density_of_states_mass_mₑ": 13, "effective_density_of_conduction_states_at_300_K_per_cm3": 1.2e+21, "conduction_bottom_at": "near k = (0, 0.46, 0)", "distance_to_the_next_conduction_band_of_its_spin_eV": 0.37, "hole_mass_mₑ": 16, "hole_masses_by_direction_mₑ": {"along b": 7.8, "at 2° from c": 27, "at 2° from the normal to the bc plane": 39}, "hole_density_of_states_mass_mₑ": 13, "effective_density_of_valence_states_at_300_K_per_cm3": 1.2e+21, "valence_top_at": "near k = (0, 0.44, 0.49)", "distance_to_the_next_valence_band_of_its_spin_eV": "over 3"}, "structure": {"cell": {"a": 10.917, "b": 6.284, "c": 8.249, "beta": 91.29}, "sites": [["Cs", "2a", 0, 0, 0], ["Cs", "4i", 0.3369, 0, 0.6675], ["Na", "2c", 0, 0, 0.5], ["Tc", "4i", 0.332, 0, 0.2334], ["O", "4i", 0.1833, 0, 0.3162], ["O", "4i", 0.3434, 0, 0.0227], ["O", "8j", 0.0961, 0.2646, 0.6912]], "relaxed_in": "r²SCAN", "starting_structure": "a calculated one from the Alexandria database"}, "ground_state": {"method": "r²SCAN", "program": "dft", "energy_above_hull_meV_per_atom": 14, "magnetic_order": "antiferromagnetic"}, "notes_on_the_results": {"notes": ["Holes, whose edge lies at a point near k = (0, 0.44, 0.49): 7.75 mₑ along b, 27.3 at 2° from c and 39.2 at 2° from the normal to the bc plane, with a harmonic mean of 15.7. Their density-of-states mass, with all bands and valleys, is 12.8 mₑ. At the edge's own wavevector, the next band of its spin lies 3.39 eV lower. Among the states within 0.1 eV of the edge, that vertical distance falls to about 3.21 eV.", "The gap of these bands, 0.41 eV, is well under HSE06's, 1.83, but HSE06 can overstate the gaps of such compounds, so either may be the nearer.", "The real crystal may be a metal, without these band edges.", "The remaining notes are on the crystal's structure and ground state.", "The crystal's relaxation began in space group P-3m1 with 14 atoms in the primitive cell, and didn't keep that symmetry.", "Without a U, the gap in r²SCAN of a compound with moments on an open d shell can be several times too narrow."], "on_the_method": {"known_error": "We have no test on magnets or on bands as narrow as its electrons' and holes', whose masses depend strongly on the functional, and whose real carriers often hop as small polarons."}}, "run_times": {"this_property": ["r²SCAN single point with band energies, 5 runs (14 atoms, 144 k-points, spin-polarised): from 30 s (bands at 1 k-point) to 2.9 min (bands at 320 k-points) on 16 vCPUs (Intel Xeon), summing to 6.8 min.", "BoltzTraP2, band interpolation and Boltzmann transport (14 atoms, 6 bands, 212 irreducible k-points): 3 s on 4 vCPUs (AMD EPYC).", "Together these used 1.8 vCPU-hours."]}}